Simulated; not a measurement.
{"formula": "Cu2MgCr4S8", "space_group": "R-3m", "property": "orbital make-up of the electronic states", "method": {"name": "r²SCAN, with Löwdin's projections of the states", "program": "our DFT code", "known_error": "In our tests on 61 crystals, our DFT code and VASP agreed within 0.05 eV on a centre and 1 point on a share nine times in ten, but another choice of orbitals often changes a share by 10 to 60% of itself, and typically moves a centre by 0.1 eV, or by 0.3 for an early metal's d and 0.7 for a metal's p."}, "notes": ["Our DFT code projects the states on free atoms' orbitals, made orthogonal by Löwdin's method, and our own script averages over energy, so counts and shares are approximate.", "A shell's centre is the mean energy of the middle 80% of its filled states, over all its element's atoms, and its marks are the means around their 10% and 90% points. Its count includes its share of the bonds, so a formally empty shell has one too.", "Energies are from the valence-band top, and states are counted down to −12 eV, or −17 for Cr 3d and S 3p. A shell may have gaps between its marks, so its centre is a mean and needn't be a level. Weight in a distant band can pull a mark far out, and the centre too.", "The shares of the highest filled and the lowest empty state are means over any states that are degenerate with them. Those within 0.3 eV can differ, since a flatter band nearby can outweigh that state.", "The rest of the states lies in shells that aren't named, such as most elements' outer s, or in no orbital, as between the atoms. Most metals' empty p shells aren't projected on, so their neighbours' counts and shares take in part of that weight.", "The remaining notes are on the crystal's structure and ground state.", "r²SCAN can choose the wrong magnetic order, or give one to a crystal that really has none."], "caution": "The crystal's structure or ground state is in some doubt; see the notes after the results.", "values": {"filled_shells": {"Cu 3d": {"electrons_per_atom": 9.7, "centre_eV": -2.05, "lower_mark_eV": -4.0, "upper_mark_eV": -0.9}, "Cr 3d": {"electrons_per_atom": 4.7, "centre_eV": -2.54, "lower_mark_eV": -5.7, "upper_mark_eV": -1.1}, "S 3p": {"electrons_per_atom": 4.8, "centre_eV": -3.65, "lower_mark_eV": -5.7, "upper_mark_eV": -1.2}}, "shares_within_0.3_eV_of_the_valence_band_top_percent": {"S 3p": 58, "Cu 3d": 23, "Cr 3d": 16, "the rest": 3}, "shares_within_0.3_eV_of_the_conduction_band_bottom_percent": {"Cr 3d": 52, "S 3p": 22, "Cu 3d": 7, "the rest": 19}, "shares_of_the_highest_filled_state_percent": {"S 3p": 70, "Cu 3d": 28, "the rest": 2}, "shares_of_the_lowest_empty_state_percent": {"Cr 3d": 52, "S 3p": 17, "Cu 3d": 9, "the rest": 21}, "other_spins_edge_below_the_valence_band_top_eV": 0.07, "other_spins_edge_above_the_conduction_band_bottom_eV": 0.28, "top_and_bottom_have_opposite_spins": false}, "structure": {"cell": {"a": 6.999, "c": 17.822}, "sites": [["Cu", "6c", 0, 0, 0.1406], ["Mg", "3a", 0, 0, 0], ["Cr", "3b", 0, 0, 0.5], ["Cr", "9e", 0.5, 0, 0], ["S", "6c", 0, 0, 0.2635], ["S", "18h", 0.1576, 0.8424, 0.5852]], "relaxed_in": "r²SCAN", "starting_structure": "a calculated one from the Materials Project"}, "ground_state": {"method": "r²SCAN", "program": "our DFT code", "energy_above_hull_meV_per_atom": 20, "magnetic_order": "ferromagnetic"}, "notes_on_the_results": {"notes": ["The remaining notes are on the crystal's structure and ground state.", "Learned potentials relaxed some other structures of this formula and put them higher, and DFT didn't calculate them, so one may still be lower.", "Without a U, the gap in r²SCAN of a compound with moments on an open d shell can be several times too narrow."]}, "run_times": {"this_property": ["Our DFT code, r²SCAN single point with density of states (15 atoms, 5×5×5 k-mesh, 10×10×10 k-mesh for the density of states, spin-polarised): 39 s on 16 vCPUs (AMD EPYC)."]}}